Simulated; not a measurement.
{"formula": "MgTeO4", "space_group": "Cmmm", "property": "effective masses", "method": {"name": "r²SCAN without spin–orbit coupling or phonons, as the bare bands' conductivity masses, averaged over each edge's carriers at 300 K", "program": "The DFT code and BoltzTraP2 26.3.1"}, "notes": ["A carrier's mass is the harmonic mean over directions.", "The distance to the next band is the least at one k-point, among the states within 0.1 eV of the edge.", "The remaining notes are on the crystal's structure and ground state.", "The gap in r²SCAN is typically 20 to 30% too narrow, by our tests."], "caution": "Some of these results are doubtful; see the notes after them.", "structure": {"cell": {"a": 6.344, "b": 6.847, "c": 3.07}, "sites": [["Mg", "2a", 0, 0, 0], ["Te", "2c", 0.5, 0, 0.5], ["O", "4h", 0.2078, 0, 0.5], ["O", "4i", 0, 0.3139, 0]], "relaxed_in": "r²SCAN", "starting_structure": "a calculated one from the Open Quantum Materials Database"}, "values": {"electron_mass_mₑ": 0.33, "electron_masses_by_direction_mₑ": {"along a": 0.27, "along c": 0.29, "along b": 0.51}, "electron_density_of_states_mass_mₑ": 0.34, "effective_density_of_conduction_states_at_300_K_per_cm3": 4.9e+18, "conduction_bottom_at": "Γ", "distance_to_the_next_conduction_band_eV": 2.56, "hole_mass_mₑ": 1.7, "hole_masses_by_direction_mₑ": {"along a": 1.2, "along c": 1.9, "along b": 2.2}, "hole_density_of_states_mass_mₑ": 1.7, "effective_density_of_valence_states_at_300_K_per_cm3": 5.3e+19, "valence_top_at": "Γ", "distance_to_the_next_valence_band_eV": 0.69}, "ground_state": {"method": "r²SCAN", "program": "dft", "energy_above_hull_meV_per_atom": 21, "magnetic_order": "none"}, "notes_on_the_results": {"notes": ["The gap of these bands, 1.65 eV, is well under HSE06's with spin–orbit coupling, 2.78, so a light band's mass is probably too light.", "The remaining notes are on the crystal's structure and ground state.", "The crystal lies 21 meV per atom above another structure of this formula, one from the Materials Project in space group P2/c."], "on_the_method": {"known_error": "These bands' gap is far from HSE06's, which our tests don't cover, and a light band's mass can then be off by a factor of two or more."}}, "run_times": {"this_property": ["r²SCAN single point with band energies, 6 runs (6 atoms, 128 k-points): from 4 s (bands at 83 k-points) to 9 s (bands at 320 k-points) on 4 vCPUs (AMD EPYC), summing to 42 s.", "BoltzTraP2, band interpolation and Boltzmann transport (6 atoms, 2 bands, 372 irreducible k-points): 38 s on 4 vCPUs (AMD EPYC).", "Together these used 5.3 vCPU-minutes."]}}